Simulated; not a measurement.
{"formula": "Ba8IrO2", "space_group": "C2/m", "property": "electric field gradients and quadrupole couplings", "method": {"name": "r²SCAN+rVV10", "program": "dft", "known_error": "In our tests on 74 crystals, none a known magnet or with a U, 83 quadrupole couplings lay typically 10% from the measured ones, but small ones can be far off, and in four salts with nearly degenerate d orbitals Fe's Mössbauer splittings were mostly 1.6 to 3 times too large."}, "notes": ["Spin–orbit coupling is left out, which can move the gradients at and beside Ir. In our tests it moved some heavy elements' by next to nothing, and Bi's in Bi₂Se₃ by over half.", "The gradients are those of the magnetic state, whose order, uneven filling of the orbitals or slight distortion can give a site a gradient or an asymmetry that the structure's symmetry forbids.", "The remaining notes are on the crystal's structure and ground state.", "r²SCAN+rVV10 can give a metal moments that are too large, or that the real one lacks, and can choose the wrong order."], "caution": "Some of these results are doubtful; see the notes after them.", "values": {"sites": null}, "structure": {"cell": {"a": 14.256, "b": 10.226, "c": 7.285, "beta": 90.82}, "sites": [["Ba", "4i", 0.1667, 0, 0.2915], ["Ba", "4i", 0.3608, 0, 0.7252], ["Ba", "8j", 0.1074, 0.1903, 0.7742], ["Ir", "2a", 0, 0, 0], ["O", "4i", 0.1978, 0, 0.6366]], "relaxed_in": "r²SCAN+rVV10", "starting_structure": "a calculated one from the Alexandria database"}, "ground_state": {"method": "r²SCAN+rVV10", "program": "dft", "energy_above_hull_meV_per_atom": 54, "magnetic_order": "ferromagnetic", "kind_of_order_is_decided_in_this_method": false}, "notes_on_the_results": {"notes": ["The gradients are for atoms at rest. Vzz is the tensor's principal value of largest size, in 10²¹ V/m², and η its asymmetry. C_Q is the size of eQVzz/h, for ¹⁹¹Ir, which has spin 3/2 and Q = +816 mb (Stone, IAEA, INDC(NDS)-0833, 2021). A site's number counts its element's sites in the structure's order. None is given as a value, since a gradient at Ir didn't settle.", "The gradient at Ir didn't settle, since its Vzz of about +6.52 changes by 5.78 on a coarser mesh of k-points.", "Vzz at other sites: Ba1 −19.7, Ba2 −18.2, Ba3 −13.2, O −0.90.", "At another element's site that isn't called unsure, a coarser mesh of k-points may change the gradient by up to a quarter, or by 0.04 × 10²¹ V/m² where it is small."]}, "run_times": {"this_property": ["r²SCAN+rVV10 single point with electric field gradients, 2 runs (11 atoms, spin-polarised, 800 eV cutoff): 9.7 min (384 k-points) and 13 min (192 k-points) on 32 vCPUs.", "r²SCAN+rVV10 single point with electric field gradients, with its SCF unconverged (11 atoms, 192 k-points, spin-polarised, 800 eV cutoff): 7.8 min on 16 vCPUs (AMD EPYC).", "Together these used 14 vCPU-hours."]}}